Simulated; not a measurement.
{"formula": "CuCoBr4", "space_group": "I-4", "property": "relaxed structure and formation energy", "method": {"name": "r²SCAN+U+rVV10 (U = 2.3 eV on Co)", "program": "dft", "known_error": "On oxides and halides with a U in our tests, it missed measured formation enthalpies by 0.03 eV per atom and volumes by 2% on average. Its competing phases and elements may have used any of our builds. Put on one zero, their energies agreed within 0.13 meV per atom in nine of ten, but about one magnetic run in fifty ended in another state."}, "notes": ["A learned potential took the relaxation's first steps, and DFT finished it. No distortion of lower symmetry was looked for, except any that an order of spins or orbitals brings, so the crystal may be unstable against one.", "The hull is built from a list of measured and predicted phases of these elements, in the same method. Most of those were relaxed by a learned potential and then loosely by DFT, which in a few left the potential's cell as it was.", "The energies of the metals with a U, and of O₂, F₂ and Cl₂, each have a shift that is fitted to measured formation enthalpies.", "The formation energy is relative to fcc Cu, Co's fitted energy and solid Br₂.", "Our list of phases has no other structure of this formula, so none was compared.", "r²SCAN binds monovalent Cu in halides too weakly against divalent Cu and the metal, by 0.3 to 0.5 eV for each Cu atom in our tests against measurement. So it makes the real CuCl, CuBr and CuI unstable, and halides with less Cu too stable.", "r²SCAN+U+rVV10 can choose the wrong magnetic order, or give one to a crystal that really has none."], "caution": "Some of these results are doubtful; see the notes after them.", "values": {"formation_energy_eV_per_atom": -0.474, "energy_above_hull_meV_per_atom": 77, "band_gap_eV": 0.66, "gap_is_direct": false, "least_direct_gap_eV": 0.73, "density_g_per_cm3": 4.32, "volume_Å3_per_atom": 28.31, "magnetic_order": "ferrimagnetic", "kind_of_order_is_decided_in_this_method": true, "net_moment_μB_per_formula_unit": 2.0, "dimensions_of_bonding": 3, "is_polar": false, "nearest_neighbours_Å": {"Cu–Br": 2.39, "Co–Br": 2.42}, "neighbours": {"Cu": "4 Br at 2.39 Å [CuBr₄, with angles of 98 and 137°]", "Co": "4 Br at 2.42 Å [CoBr₄ tetrahedron, angles 103 to 124°]", "Br": "1 Cu at 2.39 Å and 1 Co at 2.42 Å (Cu–Br–Co 105°)"}, "shortest_distances_of_other_pairs_Å": {"Cu–Co": 3.82}, "lowest_mixture_of_other_formulas": [{"formula": "CoBr2", "space_group": "P-3m1", "share_of_atoms": 0.5, "formation_energy_eV_per_atom": -0.679, "structure_is_from": "the Materials Project"}, {"formula": "CuBr2", "space_group": "C2/m", "share_of_atoms": 0.5, "formation_energy_eV_per_atom": -0.422, "structure_is_from": "the Materials Project"}], "energy_above_that_mixture_meV_per_atom": 77}, "structure": {"cell": {"a": 6.474, "c": 8.106}, "sites": [["Cu", "2a", 0, 0, 0], ["Co", "2c", 0, 0.5, 0.25], ["Br", "8g", 0.2243, 0.2587, 0.1086]], "relaxed_in": "r²SCAN+U+rVV10 (U = 2.3 eV on Co)", "before_relaxation": {"source": "a calculated one from the Open Quantum Materials Database", "space_group": "I-4", "cell": {"a": 6.02, "c": 10.457}, "sites": [["Cu", "2a", 0, 0, 0], ["Co", "2c", 0, 0.5, 0.25], ["Br", "8g", 0.2187, 0.2596, 0.1255]]}}, "notes_on_the_results": {"notes": ["The crystal's relaxation moved far from the starting structure.", "Through its 4 Br, Cu shares corners with 4 Co. Through its 4 Br, Co shares corners with 4 Cu.", "Occupations of the d shells' natural orbitals, out of 1 for each spin, with U = 2.3 eV on Co: Co, majority 1.00 × 4, 0.99 and minority 0.99 × 2, 0.16, 0.10 × 2.", "The electrons with a U may settle in several states, and this is the lowest that a search found in this cell.", "The band gap is indirect, from Γ to a point near k = (0, 0, 0.42). Both edges of the gap belong to the majority spin. The least direct gap within one spin lies at a point near k = (0, 0, 0.3). Here k is in the reciprocal axes of the conventional cell.", "The crystal has moments on Cu, which has no U, and in our tests on such compounds the gap in r²SCAN+U+rVV10 was typically a third of HSE06's."]}, "run_times": {"relaxation_and_ground_state": ["The learned potential PET-OMat, first guess at the structure, which DFT may not use (6 atoms): 9 s on 4 vCPUs (Intel Xeon).", "r²SCAN+U+rVV10 single point, 17 runs (spin-polarised): from 6 s (6 atoms, 3×3×3 k-mesh, light settings) to 29 s (12 atoms, 32 k-points, light settings) on 4 vCPUs (AMD EPYC), summing to 4.8 min.", "r²SCAN+U+rVV10 single point, 9 runs (spin-polarised): from 7 s (12 atoms, 32 k-points, light settings) to 1.8 min (24 atoms, 64 k-points) on 16 vCPUs, summing to 3.9 min.", "r²SCAN+U+rVV10 search for the lowest filling of the orbitals, 2 runs (6 atoms, 16 k-points, spin-polarised, light settings): 10 s to 2.2 min each on 4 vCPUs (AMD EPYC).", "r²SCAN+U+rVV10 relaxation, 4 runs (spin-polarised): from 8 s (6 atoms, 5×5×5 k-mesh, 2 steps) to 70 s (24 atoms, 32 k-points, 4 steps) on 16 vCPUs, summing to 2.5 min.", "r²SCAN+U+rVV10 single point (6 atoms, 4×4×4 k-mesh, light settings): 14 s on 4 vCPUs (AMD EPYC).", "r²SCAN+U+rVV10 single point with band energies, 2 runs (6 atoms, 256 k-points, spin-polarised): 12 s (bands at 30 k-points) and 13 s (bands at 128 k-points) on 16 vCPUs.", "r²SCAN+U+rVV10 single point with band energies (6 atoms, 256 k-points, bands at 6 k-points, spin-polarised): 17 s on 4 vCPUs (AMD EPYC).", "Together these used 2.3 vCPU-hours."]}}